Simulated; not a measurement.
{"formula": "Na2Mg(CO3)2", "space_group": "R-3", "property": "orbital make-up of the electronic states", "method": {"name": "r²SCAN, with Löwdin's projections of the states", "program": "our DFT code", "known_error": "In our tests on 61 crystals, our DFT code and VASP agreed within 0.05 eV on a centre and 1 point on a share nine times in ten, but another choice of orbitals often changes a share by 10 to 60% of itself, and typically moves a centre by 0.1 eV, or by 0.3 for an early metal's d and 0.7 for a metal's p."}, "notes": ["Our DFT code projects the states on free atoms' orbitals, made orthogonal by Löwdin's method, and our own script averages over energy, so counts and shares are approximate.", "A shell's centre is the mean energy of the middle 80% of its filled states, over all its element's atoms, and its marks are the means around their 10% and 90% points. Its count includes its share of the bonds, so a formally empty shell has one too.", "What a shell has below the lowest energy that is counted, as in the 2s bands of N, O and F, is left out, so its count can be short.", "Energies are from the valence-band top, and states are counted down to −12 eV. A shell may have gaps between its marks, so its centre is a mean and needn't be a level. Weight in a distant band can pull a mark far out, and the centre too.", "The shares of the highest filled and the lowest empty state are means over any states that are degenerate with them. Those within 0.3 eV can differ, since a flatter band nearby can outweigh that state.", "The rest of the states lies in shells that aren't named, such as most elements' outer s, or in no orbital, as between the atoms. Most metals' empty p shells aren't projected on, so their neighbours' counts and shares take in part of that weight.", "The remaining notes are on the crystal's structure and ground state.", "The gap in r²SCAN is typically 20 to 30% too narrow, by our tests."], "values": {"filled_shells": {"C 2p": {"electrons_per_atom": 1.4, "centre_eV": -5.86, "lower_mark_eV": -6.5, "upper_mark_eV": -4.9}, "O 2p": {"electrons_per_atom": 4.9, "centre_eV": -2.96, "lower_mark_eV": -7.0, "upper_mark_eV": -0.4}}, "shares_within_0.3_eV_of_the_valence_band_top_percent": {"O 2p": 98, "the rest": 2}, "shares_within_0.3_eV_of_the_conduction_band_bottom_percent": {"C 2p": 47, "O 2p": 28, "the rest": 25}, "shares_of_the_highest_filled_state_percent": {"O 2p": 99, "the rest": 1}, "shares_of_the_lowest_empty_state_percent": {"C 2p": 46, "O 2p": 27, "the rest": 27}}, "structure": {"cell": {"a": 4.929, "c": 16.25}, "sites": [["Na", "6c", 0, 0, 0.1979], ["Mg", "3a", 0, 0, 0], ["C", "6c", 0, 0, 0.4097], ["O", "18f", 0.0432, 0.451, 0.2556]], "relaxed_in": "r²SCAN", "starting_structure": "a measured one from the Crystallography Open Database"}, "ground_state": {"method": "r²SCAN", "program": "our DFT code", "energy_above_hull_meV_per_atom": 0, "magnetic_order": "none"}, "run_times": {"this_property": ["Our DFT code, r²SCAN single point with density of states (11 atoms, 6×6×6 k-mesh, 14×14×14 k-mesh for the density of states): 10 s on 16 vCPUs (AMD EPYC)."]}}